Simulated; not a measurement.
{"formula": "LaAu4In3", "space_group": "R-3m", "property": "optical response and colour of a metal", "method": {"name": "r²SCAN", "program": "dft", "known_error": "In our tests on 21 metals, its reflectance near 633 nm missed the measured one by 4 percentage points in the median, but by 19 to 28 in copper, TiN and AuAl₂, and in an earlier test by 38 in VN."}, "notes": ["The spectrum is that of independent particles, without local fields or spin–orbit coupling. The free electrons' damping isn't calculated, but taken as 0.1 eV. The transitions between bands are smeared by 0.1 eV, and their lifetimes, which would smooth peaks and dips, are left out.", "A reflectance is a flat surface's at normal incidence, and the colour is that of its mirror reflection in daylight. They and ε are means over polarisations. The film is free-standing and has that mean ε, and the sunlight is AM1.5G. The sphere is far smaller than the wavelength, and a value for a range is a mean over photon energy. The dip is the lowest clear local minimum from 390 to 750 nm, and its place is only rough.", "r²SCAN puts the filled d bands of Au too high, so any transitions from them begin too low, in a true metal by some tenths of an eV. r²SCAN misplaces the f levels of La, so the transitions from or to them are unreliable.", "The lowest plasmon is taken as the first energy at which ε₁ rises through zero with an ε₂ under 2, or under 5 if that zero is sharp. The strongest peak of energy loss can lie far higher. Over 8 eV ε₁ often grazes zero, so the plasmon can be many eV wide, and another zero could have counted. Its energy hasn't been tested against measurement."], "values": {"unscreened_plasma_energy_of_free_electrons_eV": 5.27, "least_unscreened_plasma_energy_over_polarisations_eV": 3.67, "polarisation_of_plasmon_and_onset": "across c", "lowest_plasmon_eV": 11.68, "interband_onset_eV": null, "reflectance_percent": {"450 nm": 69, "550 nm": 64, "633 nm": 66, "650 nm": 66}, "permittivity_at_633_nm": {"ε1": -9.0, "ε2": 25}, "dip_in_reflectance": {"wavelength_nm": 550, "reflectance_percent": 64}, "interband_ε2": {"0.5 eV": 62, "0.75 eV": 53, "1 eV": 48, "1.25 eV": 42, "1.5 eV": 31, "2 eV": 24, "3 eV": 13, "5 eV": 4.6}, "plasmonic_quality_−ε1/ε2_at_633_nm": 0.37, "colour_CIELAB": {"L*": 85, "a*": 1, "b*": -3, "C*": 3}, "sunlight_absorbed_by_an_opaque_piece_percent": 31, "daylight_through_a_10_nm_film_percent": 17, "width_of_hyperbolic_range_eV": 0.0, "absorption_of_a_small_sphere_in_water_um2_per_um3": {"400 to 700 nm": 12, "700 to 1350 nm": 3.5}, "mean_interband_ε2_from_800_to_2500_nm": 46}, "structure": {"cell": {"a": 4.608, "c": 29.297}, "sites": [["La", "3a", 0, 0, 0], ["Au", "6c", 0, 0, 0.1282], ["Au", "6c", 0, 0, 0.3913], ["In", "3b", 0, 0, 0.5], ["In", "6c", 0, 0, 0.2452]], "relaxed_in": "r²SCAN", "starting_structure": "a calculated one from the Alexandria database"}, "ground_state": {"method": "r²SCAN", "program": "dft", "energy_above_hull_meV_per_atom": 63, "magnetic_order": "none"}, "notes_on_the_results": {"notes": ["The free electrons' plasma energy is 5.27 eV (5.9 across c and 3.7 along c). The plasmon is given for light polarised across c, where the crystal conducts best. With the transitions between bands, the lowest plasmon lies at 11.68 eV, where that polarisation's ε₁ rises through zero and ε₂, with the free electrons' part, is 0.99.", "Up to 8 eV, the mean ε₂ of the transitions between bands has a local peak of 5.2 at 4.7 eV. For light polarised across c, the ε₂ of the transitions between bands is already over 1 at 0.3 eV, the lowest energy that is looked at, so no onset is given. A clear window, in which it stays under 1 just above the plasmon, is looked for only where the plasmon lies under 5 eV.", "At 633 nm, by axis, ε is −15 + 23i across c and 2.1 + 28i along c. Depending on the polarisation, it reflects 70% across c and 58% along c, a contrast of 12 points.", "Between 0.5 and 5 eV, a small sphere of it in water absorbs with its most prominent peak at 4.24 eV, where its cross-section for each volume is 115 μm² per μm³ and ε is −4.6 + 3.4i for the polarisation that absorbs most. The sphere's plasmon needs ε₁ near −3.5 and a small ε₂.", "From 0.56 eV to 2.17 eV, ε₁ is negative for one polarisation and positive for another. But to count as hyperbolic it has to be larger in size than ε₂ in both, and no such range is 0.05 eV wide. Within that stretch it comes nearest at 0.79 eV, where ε is −37 + 62i across c and 8.3 + 48i along c."]}, "run_times": {"this_property": ["r²SCAN single point with independent-particle optics (8 atoms, 392 k-points, 128 bands, k·p interpolation between the k-points): 80 s on 4 vCPUs (AMD EPYC)."]}}